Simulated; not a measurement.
{"formula": "NaCrP2Se6", "space_group": "C2", "property": "magnetic ground state among collinear orders", "method": {"name": "r²SCAN+rVV10", "program": "dft", "known_error": "On insulators without a U in our tests, it told rightly whether a magnet has a net moment or is an antiferromagnet in 124 of 135, missed measured ordered moments by 0.4 μB on average, and gave an order to 9 of 22 that really have none. Its competing phases and elements may have used any of our builds. Put on one zero, their energies agreed within 0.13 meV per atom in nine of ten, but about one magnetic run in fifty ended in another state."}, "notes": ["The moments are spins alone, and a site's is that within a sphere whose radius is about 0.4 of its atom's shortest bond.", "Without a U, the gap in r²SCAN+rVV10 of a compound with moments on an open d shell can be several times too narrow."], "caution": "Some of these results are doubtful; see the notes after them.", "values": {"magnetic_order": "ferromagnetic", "kind_of_order_is_decided_in_this_method": false, "net_moment_μB_per_formula_unit": 3.0, "magnetisation_T": 0.15, "site_moments_μB": {"Cr": 2.89}, "list_of_orders": [{"order": "spins opposed in none of the Cr–Cr pairs at 6.39 Å and half at 7.06 Å", "energy_meV_per_magnetic_atom": 0.0}, {"order": "spins opposed in none of the Cr–Cr pairs at 6.39 Å and all at 7.06 Å", "energy_meV_per_magnetic_atom": 0.0}, {"order": "parallel spins", "energy_meV_per_magnetic_atom": 0}, {"order": "spins opposed in 1/3 of the Cr–Cr pairs at 6.39 Å and none at 7.06 Å", "energy_meV_per_magnetic_atom": 5.5}]}, "structure": {"cell": {"a": 6.388, "b": 11.076, "c": 7.057, "beta": 106.45}, "sites": [["Na", "2a", 0, 0, 0], ["Cr", "2a", 0, 0.6663, 0], ["P", "4c", 0.0509, 0.3336, 0.1622], ["Se", "4c", 0.2085, 0.51, 0.2537], ["Se", "4c", 0.222, 0.6798, 0.7498], ["Se", "4c", 0.248, 0.8099, 0.251]], "relaxed_in": "r²SCAN+rVV10", "starting_structure": "a calculated one, made by putting other elements into a structure from the Materials Project or the Crystallography Open Database and relaxing it with the learned potential PET-OMat"}, "ground_state": {"method": "r²SCAN+rVV10", "program": "dft", "energy_above_hull_meV_per_atom": 0}, "notes_on_the_results": {"notes": ["By their coarse meshes of k-points, the list's energies can be several meV off.", "The magnetic order is undecided, since the lowest states are too close to rank with confidence. One of them has opposed spins and no net moment, and the values are for another.", "No state is clearly lower than this one, of those found from 13 collinear starts. The list's distances and energies, per Cr, are from rougher runs with fewer k-points, on the structure relaxed from parallel spins. With the full k-points, and relaxed only where that promised a gain, the best other state (spins opposed in none of the pairs at 6.39 Å and all at 7.06 Å) lies 0.1 meV per Cr lower. That is so slight that parallel spins are shown by convention. The gap depends on the order: in r²SCAN+rVV10 and on the same k-points, another state, with opposed spins and no net moment, has a gap that is 0.12 eV wider. The list leaves out further states, from +11.0 up."]}}